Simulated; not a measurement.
{"formula": "Li4TiTcO6", "space_group": "C2", "property": "Bader charges", "method": {"name": "r²SCAN, with Bader's analysis of the density", "program": "our DFT code", "known_error": "In our tests on over 100 crystals, our DFT code's and VASP's mean charges of an element differed by 0.01 e in the median, and by about 0.3 e at most, in perchlorates, where our DFT code's match a calculation with all the electrons."}, "notes": ["A Bader charge is not an oxidation state: in a salt it's usually smaller, and in an alloy it also counts how the atoms share the space.", "Our own script averages the atoms' charges, and gives any maximum of the density on a bond between two like atoms of a non-metal or metalloid to those atoms.", "The remaining notes are on the crystal's structure and ground state.", "r²SCAN can choose the wrong magnetic order, or give one to a crystal that really has none."], "caution": "The crystal's structure or ground state is in some doubt; see the notes after the results.", "values": {"mean_charges_e": {"Li": 0.9, "Ti": 2.3, "Tc": 2.03, "O": -1.32}, "mean_basin_volumes_Å3": {"Li": 2.9, "Ti": 6.7, "Tc": 10.4, "O": 13.2}}, "structure": {"cell": {"a": 5.096, "b": 8.808, "c": 5.1, "beta": 109.64}, "sites": [["Li", "2a", 0, 0, 0], ["Li", "2a", 0, 0.3178, 0], ["Li", "2a", 0, 0.6565, 0], ["Li", "2b", 0, 0.1583, 0.5], ["Ti", "2b", 0, 0.4906, 0.5], ["Tc", "2b", 0, 0.8254, 0.5], ["O", "4c", 0.2276, 0.6551, 0.7343], ["O", "4c", 0.242, 0.4854, 0.27], ["O", "4c", 0.2473, 0.3357, 0.7312]], "relaxed_in": "r²SCAN", "starting_structure": "a calculated one from the Open Quantum Materials Database"}, "ground_state": {"method": "r²SCAN", "program": "our DFT code", "energy_above_hull_meV_per_atom": 18, "magnetic_order": "antiferromagnetic"}, "notes_on_the_results": {"notes": ["The remaining notes are on the crystal's structure and ground state.", "Without a U, the gap in r²SCAN of a compound with moments on an open d shell can be several times too narrow."]}, "run_times": {"this_property": ["Our DFT code, r²SCAN single point with Bader charges (24 atoms, 225 k-points, spin-polarised): 42 s on 16 vCPUs (Intel Xeon)."]}}